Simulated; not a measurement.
{"series": "Films of AuAl (space group P2_1/m) with diffuse faces", "what_changes": "the face and the current's direction", "about": "These values are gathered from the members' own records, and the series may have further members that aren't given here. A pair of members is compared in the methods that have both. The methods disagree on it if two put it in opposite orders, each by more than any stated margin, and it's otherwise too close to tell if one is within that margin. Signs are counted likewise. A percentage is null where the mean size is within the margin. Agreement between methods doesn't show that they're right.", "quantities": [{"quantity": "the resistivity at 10 nm and 295 K, in µΩ cm", "methods_and_checks": ["Plane-wave PAW DFT, on perfect crystals, each at its functional's own 0 K lattice. Each film or square line is a flawless single crystal at 295 K, with the bulk's bands, and with walls that are assumed to scatter every electron diffusely. Grain boundaries, liners, surface states and confinement are left out, so the narrowest widths only show that model's limit. It's solved in the relaxation-time approximation, in which each state takes the transport time of the nearest patch of the Fermi surface in the bulk's full Boltzmann solution for scattering by phonons. A mean is over 192 evenly spread orientations, as for long grains in series. This model passed its lab check on elemental metals' films. With diffuse faces the main method differed from 16 measured rises in resistivity of thin single-crystal films, of 6 elemental metals and nearly all from one laboratory, by 39% on average (12 too low), where our limit for passing is 50%, and gave about half of the one magnet's. It differed from 12 less certain values by a factor of 1.5 on average. An earlier study of this model missed a stricter limit on more films. Lines are unchecked. No compound has a firm check. The indices count a conventional cell whose a, b and c are 6.33, 3.43 and 6.34 Å, and whose β is 92.2°."], "members": [{"member": "(001), with the current along [010]", "r²SCAN": 20.1, "PBEsol": 18.4, "RPBE": 20.3, "r²SCAN with spin–orbit coupling": 22.4}, {"member": "(001), with the current at right angles to [010]", "r²SCAN": 25.0, "PBEsol": 22.9, "RPBE": 25.2, "r²SCAN with spin–orbit coupling": 28.8}, {"member": "(100), with the current along [010]", "r²SCAN": 19.5, "PBEsol": 17.7, "RPBE": 19.5, "r²SCAN with spin–orbit coupling": 21.4}, {"member": "(100), with the current at right angles to [010]", "r²SCAN": 10.2, "PBEsol": 9.72, "RPBE": 10.5, "r²SCAN with spin–orbit coupling": 11.5}, {"member": "(010), with the current along [100]", "r²SCAN": 24.4, "PBEsol": 22.0, "RPBE": 25.1, "r²SCAN with spin–orbit coupling": 27.8}, {"member": "(010), with the current at right angles to [100]", "r²SCAN": 11.6, "PBEsol": 11.0, "RPBE": 11.9, "r²SCAN with spin–orbit coupling": 12.8}, {"member": "(110), with the current along [001]", "r²SCAN": 11.4, "PBEsol": 10.8, "RPBE": 11.7, "r²SCAN with spin–orbit coupling": 12.6}, {"member": "(110), with the current at right angles to [001]", "r²SCAN": 29.0, "PBEsol": 25.5, "RPBE": 28.9, "r²SCAN with spin–orbit coupling": 32.0}, {"member": "(101), with the current along [010]", "r²SCAN": 20.4, "PBEsol": 18.5, "RPBE": 20.6, "r²SCAN with spin–orbit coupling": 22.5}, {"member": "(101), with the current at right angles to [010]", "r²SCAN": 23.1, "PBEsol": 19.9, "RPBE": 22.4, "r²SCAN with spin–orbit coupling": 25.4}, {"member": "(011), with the current along [100]", "r²SCAN": 24.9, "PBEsol": 22.5, "RPBE": 25.7, "r²SCAN with spin–orbit coupling": 28.4}, {"member": "(011), with the current at right angles to [100]", "r²SCAN": 15.7, "PBEsol": 14.3, "RPBE": 15.6, "r²SCAN with spin–orbit coupling": 17.0}, {"member": "(111), with the current along [1-10]", "r²SCAN": 28.4, "PBEsol": 25.0, "RPBE": 28.2, "r²SCAN with spin–orbit coupling": 31.5}, {"member": "(111), with the current at right angles to [1-10]", "r²SCAN": 14.7, "PBEsol": 13.2, "RPBE": 14.5, "r²SCAN with spin–orbit coupling": 16.1}], "agreement": {"margin": 0.2, "all methods": {"on_each_member's_sign": {"agree": 14, "disagree": 0}, "on_each_pair's_order": {"agree": 87, "disagree": 1, "too_close_to_tell": 3}}, "PBEsol against r²SCAN": {"on_each_member's_sign": {"agree": 14, "disagree": 0}, "on_each_pair's_order": {"agree": 88, "disagree": 0, "too_close_to_tell": 3}, "mean_difference": -1.93, "mean_absolute_difference_as_percent_of_the_mean_size": 9.7, "mean_absolute_difference_in_changes_between_members_as_percent_of_their_mean_size": 15.7}, "RPBE against r²SCAN": {"on_each_member's_sign": {"agree": 14, "disagree": 0}, "on_each_pair's_order": {"agree": 88, "disagree": 0, "too_close_to_tell": 3}, "mean_difference": 0.121, "mean_absolute_difference_as_percent_of_the_mean_size": 1.5, "mean_absolute_difference_in_changes_between_members_as_percent_of_their_mean_size": 5.8}, "r²SCAN with spin–orbit coupling against r²SCAN": {"on_each_member's_sign": {"agree": 14, "disagree": 0}, "on_each_pair's_order": {"agree": 88, "disagree": 0, "too_close_to_tell": 3}, "mean_difference": 2.27, "mean_absolute_difference_as_percent_of_the_mean_size": 11.4, "mean_absolute_difference_in_changes_between_members_as_percent_of_their_mean_size": 14.7}}}]}